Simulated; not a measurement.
{"formula": "Ni3Mn3Te2O16", "space_group": "Cm", "property": "effective masses", "method": {"name": "r²SCAN+U without spin–orbit coupling or phonons, as the bare bands' conductivity masses, averaged over each edge's carriers at 300 K", "program": "The DFT code and BoltzTraP2 26.3.1"}, "notes": ["A carrier's mass is the harmonic mean over directions.", "The distance to the next band is the least at one k-point, among the states within 0.1 eV of the edge.", "A density-of-states mass is that of one band with both spins which would hold as many carriers.", "The moments are held in their order, which a real crystal may have lost at 300 K. Another order, even of nearly the same energy, can halve or double a heavy mass.", "Values are capped at 50 mₑ. A heavier mass is only rough, and the interpolation's noise can make it far too light.", "These masses can depend strongly on the U, and with the same U two codes differed by a quarter in one of our tests. Real carriers in such a crystal may hop as small polarons, which are left out.", "Coordinates of k are in the reciprocal axes of the conventional cell.", "The remaining notes are on the crystal's structure and ground state.", "In our tests on oxides, the gap in r²SCAN with a U missed measured ones by 0.5 eV on average, and was about as often too wide as too narrow.", "r²SCAN+U can choose the wrong magnetic order, or give one to a crystal that really has none."], "caution": "Some of these results are doubtful; see the notes after them.", "values": {"electron_mass_mₑ": 2.7, "electron_masses_by_direction_mₑ": {"along b": 1.1, "along a": 6.1, "normal to the ab plane": "over 50"}, "electron_density_of_states_mass_mₑ": 4.5, "effective_density_of_conduction_states_at_300_K_per_cm3": 2.4e+20, "conduction_bottom_at": "zone-boundary point k = (0.5, 0.5, −0.5)", "distance_to_the_next_conduction_band_of_its_spin_eV": 0.21, "distance_to_the_conduction_bottom_of_the_other_spin_eV": 1.43, "hole_mass_mₑ": 3.9, "hole_masses_by_direction_mₑ": {"along b": 2.4, "along a": 2.9, "normal to the ab plane": "over 50"}, "hole_density_of_states_mass_mₑ": 4.8, "effective_density_of_valence_states_at_300_K_per_cm3": 2.6e+20, "valence_top_at": "zone-boundary point k = (0.5, 0.5, −0.5)", "distance_to_the_next_valence_band_of_its_spin_eV": 0.64, "distance_to_the_valence_top_of_the_other_spin_eV": 0.5}, "structure": {"cell": {"a": 10.116, "b": 5.692, "c": 9.077, "beta": 92.38}, "sites": [["Ni", "2a", 0, 0, 0], ["Ni", "4b", 0.0818, 0.2519, 0.4977], ["Mn", "2a", 0.3341, 0, 0.5019], ["Mn", "4b", 0.2536, 0.2517, 0.9991], ["Te", "2a", 0.502, 0, 0.7743], ["Te", "2a", 0.8384, 0, 0.2762], ["O", "2a", 0.0073, 0, 0.3786], ["O", "2a", 0.1701, 0, 0.5915], ["O", "2a", 0.1795, 0, 0.0947], ["O", "2a", 0.3407, 0, 0.8912], ["O", "2a", 0.4941, 0, 0.4026], ["O", "2a", 0.6434, 0, 0.6274], ["O", "2a", 0.6873, 0, 0.1233], ["O", "2a", 0.8225, 0, 0.8957], ["O", "4b", 0.0868, 0.2533, 0.8805], ["O", "4b", 0.2576, 0.2568, 0.3856], ["O", "4b", 0.4007, 0.27, 0.135], ["O", "4b", 0.4157, 0.2197, 0.6342]], "relaxed_in": "r²SCAN+U (U = 2.4 eV on Ni and 1.7 eV on Mn)", "starting_structure": "a calculated one from the Alexandria database"}, "ground_state": {"method": "r²SCAN+U", "program": "dft", "energy_above_hull_meV_per_atom": 109, "magnetic_order": "ferrimagnetic", "kind_of_order_is_decided_in_this_method": false}, "notes_on_the_results": {"notes": ["Electrons, whose edge lies at the zone-boundary point k = (0.5, 0.5, −0.5): 1.07 mₑ along b, 6.08 along a and 470 normal to the ab plane, with a harmonic mean of 2.73. Their density-of-states mass, that of one band with both spins which would hold as many carriers as all their valleys do, is 4.47 mₑ. At the edge's own wavevector, the next band of its spin lies 0.35 eV higher. Among the states within 0.1 eV of the edge, that vertical distance falls to about 0.21 eV. The other spin's edge lies about 1.43 eV higher.", "Holes, whose edge lies at the zone-boundary point k = (0.5, 0.5, −0.5): 2.39 mₑ along b, 2.94 along a and 200 normal to the ab plane, with a harmonic mean of 3.93. Their density-of-states mass, that of one band with both spins which would hold as many carriers as all their valleys do, is 4.77 mₑ. At the edge's own wavevector, the next band of its spin lies 1.04 eV lower. Among the states within 0.1 eV of the edge, that vertical distance falls to about 0.64 eV. The other spin's edge lies about 0.50 eV lower.", "The gap of these bands, 0.14 eV, is well under HSE06's, 1.38, but HSE06 can overstate the gaps of such compounds, so either may be the nearer.", "The real crystal may be a metal, without these band edges.", "The remaining notes are on the crystal's structure and ground state.", "The magnetic order is undecided, since the lowest states are too close to rank with confidence."], "on_the_method": {"known_error": "We have no test on magnets or on bands as narrow as its holes', whose masses depend strongly on the functional and the U, and whose real carriers often hop as small polarons."}}, "run_times": {"this_property": ["r²SCAN+U single point with band energies, 6 runs (24 atoms, 384 k-points, spin-polarised): from 84 s (bands at 1 k-point) to 4.2 min (bands at 320 k-points) on 16 vCPUs (AMD EPYC), summing to 17 min.", "BoltzTraP2, band interpolation and Boltzmann transport (24 atoms, 4 bands, 579 irreducible k-points): 7 s on 4 vCPUs (AMD EPYC).", "Together these used 4.6 vCPU-hours."]}}